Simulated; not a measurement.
{"formula": "Co2PdTa4Se12", "space_group": "C2/m", "property": "relaxed structure and formation energy", "method": {"name": "r²SCAN+rVV10", "program": "dft", "known_error": "On layered crystals in our tests, it missed measured formation enthalpies by 0.08 eV per atom and volumes by 1.9% on average. Its competing phases and elements may have used any of our builds. Put on one zero, their energies agreed within 0.13 meV per atom in nine of ten, but about one magnetic run in fifty ended in another state."}, "notes": ["The values with spin–orbit coupling rest on a further run, with no atom moved. All the others leave it out.", "The hull is built from a list of measured and predicted phases of these elements, in the same method. Most of those were relaxed by a learned potential and then loosely by DFT, which in a few left the potential's cell as it was.", "In our tests the cohesive energies of 22 transition metals missed by 0.4 eV per atom on average, and a compound carries its elements' errors in proportion.", "A label such as Ta1 counts that element's sites, in the structure's order.", "Our list of phases has no other structure of this formula, so none was compared."], "caution": "Some of these results are doubtful; see the notes after them.", "structure": {"cell": {"a": 13.116, "b": 3.411, "c": 19.249, "beta": 109.3}, "sites": [["Co", "4i", 0.2317, 0, 0.2838], ["Pd", "2a", 0, 0, 0], ["Ta", "4i", 0.2543, 0, 0.5942], ["Ta", "4i", 0.3744, 0, 0.8489], ["Se", "4i", 0.0324, 0, 0.8821], ["Se", "4i", 0.1312, 0, 0.4505], ["Se", "4i", 0.1928, 0, 0.0742], ["Se", "4i", 0.1834, 0, 0.7631], ["Se", "4i", 0.3813, 0, 0.3942], ["Se", "4i", 0.399, 0, 0.719]], "relaxed_in": "r²SCAN+rVV10", "before_relaxation": {"source": "a calculated one from the Materials Project", "space_group": "C2/m", "cell": {"a": 14.016, "b": 3.44, "c": 19.487, "beta": 110.15}, "sites": [["Co", "4i", 0.2294, 0, 0.2842], ["Pd", "2a", 0, 0, 0], ["Ta", "4i", 0.2538, 0, 0.5939], ["Ta", "4i", 0.3759, 0, 0.8491], ["Se", "4i", 0.0256, 0, 0.8806], ["Se", "4i", 0.1373, 0, 0.4496], ["Se", "4i", 0.1847, 0, 0.0736], ["Se", "4i", 0.1932, 0, 0.7639], ["Se", "4i", 0.3746, 0, 0.3943], ["Se", "4i", 0.3939, 0, 0.7189]]}}, "values": {"formation_energy_eV_per_atom": -0.771, "energy_above_hull_meV_per_atom": 0, "cohesive_energy_eV_per_atom": 4.99, "band_gap_eV": 0.0, "states_at_fermi_level_per_eV_per_atom": 0.05, "unenhanced_sommerfeld_coefficient_mJ_per_K2_per_mol_of_atoms": 0.13, "density_g_per_cm3": 7.75, "volume_Å3_per_atom": 21.39, "magnetic_order": "none", "formation_energy_with_spin_orbit_eV_per_atom": -0.769, "band_gap_with_spin_orbit_eV": 0.0, "states_at_fermi_level_with_spin_orbit_per_eV_per_atom": 0.06, "dimensions_of_bonding": 2, "is_polar": false, "nearest_neighbours_Å": {"Co–Se": 2.37, "Pd–Se": 2.44, "Ta–Se": 2.5}, "neighbours": {"Co": "5 Se (3 at 2.37 and 2 at 2.41 Å) and 4 Ta (2 at 2.86 and 2 at 3.00 Å) [distorted CoSe₅ square pyramid]", "Pd": "4 Se (2 at 2.44 and 2 at 2.46 Å) and 4 Ta at 3.30 Å [PdSe₄ square, angles 86 to 94°]", "Ta1": "6 Se at 2.52 to 2.70 Å and 2 Co at 2.86 Å [TaSe₆ octahedron, angles 82 to 104°]", "Ta2": "6 Se (1 at 2.50, 4 at 2.60 and 1 at 2.62 Å), 2 Co at 3.00 Å, 2 Pd at 3.30 Å and 2 Ta at 3.41 Å [TaSe₆ trigonal prism]", "Se1 and Se3": "1 Pd at 2.44 to 2.46 Å and 2 Ta at 2.60 Å", "Se2": "3 Ta (2 at 2.60 and 1 at 2.70 Å)", "Se4": "2 Co at 2.37 Å and 1 Ta at 2.50 Å", "Se5": "1 Co at 2.37 Å and 2 Ta at 2.53 Å", "Se6": "2 Co at 2.41 Å and 2 Ta at 2.52 and 2.62 Å"}, "shortest_distances_of_other_pairs_Å": {"Co–Co": 3.41, "Pd–Pd": 3.41}, "lowest_mixture_of_other_formulas": [{"formula": "CoTa2Se5", "space_group": "Cmcm", "share_of_atoms": 0.561, "formation_energy_eV_per_atom": -0.792, "structure_is_by_analogy": true}, {"formula": "Ta2Pd3Se8", "space_group": "Pbam", "share_of_atoms": 0.228, "formation_energy_eV_per_atom": -0.7, "structure_is_from": "the Materials Project"}, {"formula": "CoTaSe4", "space_group": "Pmn2_1", "share_of_atoms": 0.21, "formation_energy_eV_per_atom": -0.67, "structure_is_by_analogy": true}], "energy_above_that_mixture_meV_per_atom": -26}, "notes_on_the_results": {"notes": ["DFT reaches this structure both by itself and after a learned potential has taken the relaxation's first steps. No distortion of lower symmetry was looked for, except any that an order of spins or orbitals brings, so the crystal may be unstable against one.", "The states at the Fermi level are averaged over about 0.1 eV. Its bands overlap so little that this average may be what gives it most of them, so they and the Sommerfeld coefficient are only rough.", "Through its 5 Se, Co shares edges with 2 Co and 4 Ta. Through its 4 Se, Pd shares edges with 4 Ta. Through its 6 Se, Ta1 shares edges with 2 Co and 4 Ta, and a corner with 1 Ta (Ta–Se–Ta 128°). Through its 6 Se, Ta2 shares edges with 2 Co, 2 Pd and 2 Ta, and a corner with 1 Ta (Ta–Se–Ta 128°).", "The strongest bonds, judged by their lengths, form layers, and the shortest contact between those is Se–Se at 3.49 Å.", "The formation energy is relative to ferromagnetic fcc Co (lower in r²SCAN+rVV10 than its usual form), fcc Pd (ferromagnetic in r²SCAN+rVV10, unlike the real metal; the moments lower that metal by about 10 meV per Pd atom), bcc Ta and trigonal Se.", "No lower state came from starting with parallel or opposed spins.", "It has no gap, as the valence and conduction bands overlap, by at least 0.17 eV.", "With spin–orbit coupling it has no gap, as the valence and conduction bands overlap by at least 0.12 eV. Without it there is none, as they overlap by at least 0.17 eV. The two overlaps come from different k-points, so a change in them needn't all be the coupling's.", "Its bands, in r²SCAN+rVV10, touch or overlap only slightly, and that functional can close a real gap."]}, "run_times": {"relaxation_and_ground_state": ["r²SCAN+rVV10 single point, 17 runs: from 11 s (19 atoms, 90 k-points, light settings) to 99 s (38 atoms, 48 k-points, spin-polarised, light settings) on 16 vCPUs (AMD EPYC), summing to 11 min.", "r²SCAN+rVV10 relaxation, 5 runs (19 atoms): from 15 s (40 k-points, 6 steps) to 44 s (96 k-points, 9 steps) on 16 vCPUs (AMD EPYC), summing to 2.2 min.", "r²SCAN+rVV10 single point with band energies, 3 runs (19 atoms, 144 k-points): from 19 s (bands at 34 k-points) to 41 s (bands at 177 k-points) on 16 vCPUs (AMD EPYC), summing to 83 s.", "r²SCAN+rVV10 single point with density of states (19 atoms, 100 k-points, 800-point k-mesh for the density of states): 34 s on 16 vCPUs (AMD EPYC).", "r²SCAN+rVV10+SOC single point with density of states (19 atoms, 100 k-points, 800-point k-mesh for the density of states): 2.9 min on 16 vCPUs (AMD EPYC).", "r²SCAN+rVV10+SOC single point with band energies (19 atoms, 100 k-points, bands at 13 k-points): 48 s on 16 vCPUs (AMD EPYC).", "Together these used 4.9 vCPU-hours."]}}